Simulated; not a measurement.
{"formula": "La3Ni7B2", "space_group": "R-3m", "property": "electric field gradients and quadrupole couplings", "method": {"name": "r²SCAN", "program": "our DFT code", "known_error": "In our tests on 74 crystals, 83 quadrupole couplings of various elements lay typically 10% from the measured ones, and within 25% four times in five, though small ones can be far off."}, "notes": ["The gradients are for atoms at rest. Vzz is the tensor's principal value of largest size. A coupling is the size of eQVzz/h, for the isotope's tabulated quadrupole moment Q (Stone, IAEA, INDC(NDS)-0833, 2021). A site's number counts its element's sites in the structure's order."], "caution": "Some of these results are doubtful; see the notes after them.", "structure": {"cell": {"a": 5.211, "c": 21.648}, "sites": [["La", "3a", 0, 0, 0], ["La", "6c", 0, 0, 0.1459], ["Ni", "3b", 0, 0, 0.5], ["Ni", "18h", 0.1631, 0.8369, 0.3978], ["B", "6c", 0, 0, 0.33]], "relaxed_in": "r²SCAN", "starting_structure": "a calculated one, made by putting other elements into a structure from the Materials Project or the Crystallography Open Database and relaxing it with the learned potential PET-OMat"}, "values": {"sites": {"La1": {"Vzz_1e21_V_per_m2": 35.4, "asymmetry": 0.0, "isotope": "139La", "quadrupole_coupling_size_MHz": 176, "highest_NQR_line_MHz": 37.7}, "La2": {"Vzz_1e21_V_per_m2": -3.12, "asymmetry": 0.0, "isotope": "139La", "quadrupole_coupling_size_MHz": 15.5, "highest_NQR_line_MHz": 3.33}, "Ni1": {"Vzz_1e21_V_per_m2": -3.59, "asymmetry": 0.0, "isotope": "61Ni", "quadrupole_coupling_size_MHz": 14.1, "highest_NQR_line_MHz": 7.03}, "Ni2": {"Vzz_1e21_V_per_m2": 2.04, "asymmetry": 0.95, "isotope": "61Ni", "quadrupole_coupling_size_MHz": 7.99, "highest_NQR_line_MHz": 4.56}, "B": {"Vzz_1e21_V_per_m2": -0.16, "asymmetry": 0.0, "Vzz_axis": "along c", "isotope": "11B", "quadrupole_coupling_size_MHz": 0.154, "highest_NQR_line_MHz": 0.077}}}, "ground_state": {"method": "r²SCAN", "program": "our DFT code", "energy_above_hull_meV_per_atom": 43, "magnetic_order": "none"}, "repeats": [{"of": "a calculation of field gradients", "report": ["Electric field gradients at B, by VASP in r²SCAN, for the crystal at rest. Vzz is the tensor's principal value of largest size, in 10²¹ V/m², and η its asymmetry. C_Q is the size of eQVzz/h, for ¹¹B, which has spin 3/2 and Q = +40.59 mb. Every atom is held where it was in our DFT code's calculation of the field gradients.", "B: Vzz = −0.22 along c and η = 0, so ¹¹B has C_Q = 0.215 MHz and its NQR line at 0.107 MHz.", "Vzz at other sites: La1 +35.1, La2 −2.98, Ni1 −3.46, Ni2 +2.20 (with η = 0.91, so of unsure sign).", "In our tests in r²SCAN, gradients of under 10²¹ V/m² differed between the two codes by 0.09 × 10²¹ or more at one site in ten.", "The number of sites follows from the structure, which the repeat holds, so it isn't checked."]}], "notes_on_the_results": {"notes": ["By Löwdin's projections, B's p orbital along the axis of Vzz holds 0.99 electrons, and the two across it 0.91 each on average. These counts move charge from anions to cations, so they compare only between sites with like neighbours, and to about 0.03 electron. In our tests an imbalance of under 0.2 electron followed the gradient poorly.", "The gradient at Ni1 and Ni2 is less sure than the known error says. In our repeats of gradients over 0.3 × 10²¹ V/m² that passed our other checks, our DFT code's and VASP's sizes differed by over a quarter at 17 of 48 sites of Ni and 12 of 44 of Ir, against 4% of all others.", "At La1, La2, Ni1 and Ni2, a coarser mesh of k-points may change the gradient by up to a quarter, or by 0.04 × 10²¹ V/m² where it is small.", "Where the asymmetry is near 1, Vzz's sign and axis say little."]}, "run_times": {"this_property": ["Our DFT code, r²SCAN single point with electric field gradients (12 atoms, 1,323 k-points): 17 s on 16 vCPUs (AMD EPYC).", "Our DFT code, r²SCAN single point with electric field gradients (12 atoms, 675 k-points): 29 s on 4 vCPUs (AMD EPYC).", "Our DFT code, r²SCAN single point (12 atoms, 675 k-points): 41 s on 4 vCPUs (AMD EPYC).", "Together these used 9.2 vCPU-minutes."]}}